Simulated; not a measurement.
{"material": "amorphous Si₀.₆Tb₀.₄O₁.₈ on monolayer WS₂", "family": "amorphous insulators on monolayer channels", "design": {"channel": "WS2", "host": "Si", "guest": "Tb", "share": 0.4, "nitrogen": 0}, "what": "one periodic stack of amorphous Si₀.₆Tb₀.₄O₁.₈ and monolayer WS₂, with two interfaces", "formula": "Tb16W12H8O76S24Si24", "method": "A stack is periodic, with one perfect trigonal prismatic sheet of 12 formula units between the two faces of a film of the insulator. The film was melted and quenched alone by the learned potential PET-MAD, with every mass set to 25 u, and four hydrogens on each face, which extra anions balance (two H₂O in an oxide). Restraints kept it within 21 Å, the anions apart, and each hydrogen on an anion near its face. That potential, with D3's dispersion, laid the sheet on the film and set the stack's height. Then r²SCAN+rVV10 relaxed its atoms for up to about eight steps at Γ, and r²SCAN at one other k-point lined up the sheet and the film's middle by the potentials at their atoms. The insulator's edges are medians over 6 cells of the glass alone, which PET-MAD quenched and r²SCAN relaxed. They are from PBE0 with 1/ε∞ of exact exchange, in one snapshot of PET-MAD's zero-point and 300 K vibrations. The sheet is cut from the 2H crystal, as r²SCAN+rVV10 relaxes that. Its edges are the free sheet's in HSE06, each moved as spin–orbit coupling moves r²SCAN's. The code is our DFT code, but for the crystal, the spin–orbit shifts and the glass's ε∞, which are VASP's.", "check_against_measurements": {"summary": "This method failed its check, against 20 barriers for holes by photoemission on MoS₂ and WS₂ of one or more layers. A change of insulator was 1.31 eV off (root mean square), where 0.5 was allowed and predicting no change gives 1.28. The values were 1.0 eV off, and the worst, one each of TiO₂ and ZnO, 2.5 eV. Three changes of channel on silica were 0.95 eV off, against 0.57. Six conduction edges by internal photoemission were from 0.4 eV too low to 1.4 eV too high. These figures are from before hydrogen was tethered to the anions in the melt. The channel's gap, which the barrier for electrons subtracts, is unchecked, as are the density, the permittivity and the bonds.", "properties": {}}, "known_limit": "Where our DFT code holds a lanthanide's 4f shell in the core, it uses pslibrary's PAW files with an added f projector. That projector was set by agreement with VASP, so a repeat in VASP isn't wholly independent.", "caveats": ["The barriers rest on the dipoles of the film's faces, which the potential and the assumed amount of hydrogen set, and the standard errors leave that out. The potential feels no long-range field, and nothing keeps a film unpolarised. So a stack's barriers are for the film's middle, between faces whose own can differ by 2 eV. An insulator that is grown on a sheet may meet it quite differently, and its screening of the sheet's gap isn't included.", "A stack has a gap if r²SCAN gives it over 0.3 eV at its one k-point. The others are averaged in, and the mean is unsound if they are the majority.", "The learned potential treated Tb as Y. DFT has Tb with its 4f shell in the core, so the edges leave out any 4f levels.", "By our own rule, a cell is partly crystallised if its cations' strongest Bragg peak is over half a perfect crystal's. Glassy ones have 0.15 to 0.4 of it, and some lie between.", "The hybrid's gaps of these glasses can miss those of real films by about 2 eV either way. Silica's is 9.9 eV against a measured 8.9 (Afanas'ev and Stesmans, 2000).", "The quick quench leaves defects in some films, such as molecules of water, or silicon with under four anions."], "against_photoemission": "This very pair wasn't compared. In the check's SiO₂ on monolayer WS₂, the barrier for holes is 0.97 eV above one group's measured value. In the check's SiO₂ on multilayer WS₂, the insulator's conduction edge over the channel's valence edge is 0.59 eV above one group's measured value, and the barrier for holes is 0.85 eV above one group's measured value. This design may miss by another amount.", "this_stack": {"electron_barrier_ev": 2.316, "hole_barrier_ev": 2.977, "r2scan_gap_at_one_k_point_ev": 2.498}, "mean_of_all_stacks": {"electron_barrier_ev": 2.504, "hole_barrier_ev": 2.789, "percent_with_a_gap": 100.0}, "partly_crystallised": false, "strongest_bragg_peak_of_the_cations": 0.218, "closest_pair_across_without_hydrogen": {"atoms": "S–O", "angstrom": 3.02}, "hydrogens_on_no_anion": 0, "oxygens_with_two_or_more_hydrogens": 1, "silicons_with_under_four_anions": 0, "quench_ps": 13.8, "structure_from_learned_potential": {"lattice_angstrom": [[10.97, 0.0, 0.0], [-5.485, 9.5, 0.0], [0.0, 0.0, 27.072]], "sites_fractional": [["W", 0.1823, 0.6614, 0.0545], ["S", 0.8484, 0.3284, 0.9965], ["S", 0.8479, 0.3267, 0.1115], ["W", 0.3488, 0.9949, 0.0538], ["S", 0.0148, 0.6606, 0.9976], ["S", 0.0148, 0.6613, 0.1121], ["W", 0.182, 0.1613, 0.0542], ["S", 0.8486, 0.8276, 0.997], ["S", 0.8486, 0.8283, 0.1119], ["W", 0.3483, 0.4946, 0.0546], ["S", 0.0148, 0.1609, 0.9967], ["S", 0.015, 0.1611, 0.1118], ["W", 0.5147, 0.8277, 0.0544], ["S", 0.1815, 0.4946, 0.9969], ["S", 0.1806, 0.4942, 0.1121], ["W", 0.5151, 0.3286, 0.0544], ["S", 0.1809, 0.9943, 0.9964], ["S", 0.1834, 0.9956, 0.1113], ["W", 0.6813, 0.6604, 0.0546], ["S", 0.3481, 0.3283, 0.9967], ["S", 0.3478, 0.3275, 0.1121], ["W", 0.8482, 0.9944, 0.0544], ["S", 0.5149, 0.6611, 0.997], ["S", 0.515, 0.6617, 0.1122], ["W", 0.6813, 0.1612, 0.054], ["S", 0.3479, 0.8272, 0.9966], ["S", 0.3483, 0.8288, 0.1119], ["W", 0.8472, 0.4937, 0.0546], ["S", 0.5153, 0.1622, 0.9964], ["S", 0.5152, 0.1617, 0.1117], ["W", 0.0155, 0.8283, 0.0546], ["S", 0.6823, 0.4949, 0.9967], ["S", 0.6817, 0.4944, 0.1124], ["W", 0.0147, 0.3277, 0.0542], ["S", 0.6818, 0.9944, 0.9966], ["S", 0.6818, 0.9952, 0.1118], ["O", 0.7149, 0.2288, 0.6517], ["Tb", 0.6886, 0.2, 0.7314], ["O", 0.6737, 0.8702, 0.3296], ["Tb", 0.4357, 0.3834, 0.2951], ["O", 0.061, 0.9887, 0.21], ["Si", 0.0124, 0.6821, 0.7463], ["O", 0.9533, 0.7196, 0.8872], ["O", 0.6792, 0.4022, 0.4626], ["O", 0.7559, 0.209, 0.4934], ["O", 0.5749, 0.7012, 0.405], ["Si", 0.0402, 0.7809, 0.5837], ["O", 0.6216, 0.4103, 0.2578], ["O", 0.4836, 0.1666, 0.5122], ["O", 0.0059, 0.6384, 0.8038], ["O", 0.813, 0.2935, 0.3951], ["O", 0.6354, 0.5492, 0.8043], ["Tb", 0.3288, 0.9226, 0.688], ["Tb", 0.2661, 0.2892, 0.7026], ["Tb", 0.2551, 0.0025, 0.4892], ["O", 0.2408, 0.1392, 0.5641], ["O", 0.1131, 0.5251, 0.5387], ["O", 0.7265, 0.7963, 0.6864], ["O", 0.2267, 0.3653, 0.5307], ["Si", 0.1414, 0.1992, 0.5409], ["O", 0.8812, 0.6998, 0.7296], ["O", 0.3509, 0.6147, 0.5792], ["Si", 0.5103, 0.7544, 0.5831], ["Tb", 0.0001, 0.9118, 0.6869], ["Si", 0.5216, 0.3157, 0.4857], ["Tb", 0.9366, 0.2117, 0.6477], ["Tb", 0.8947, 0.4729, 0.5139], ["Si", 0.7765, 0.3858, 0.6269], ["O", 0.54, 0.3256, 0.3619], ["O", 0.167, 0.8573, 0.5458], ["Tb", 0.8326, 0.9209, 0.5616], ["O", 0.2066, 0.7569, 0.3859], ["Si", 0.6667, 0.415, 0.8131], ["O", 0.4245, 0.5389, 0.7092], ["O", 0.4507, 0.7266, 0.7774], ["O", 0.9209, 0.2882, 0.7328], ["O", 0.7641, 0.0014, 0.625], ["O", 0.4527, 0.0863, 0.7459], ["O", 0.9567, 0.6909, 0.3626], ["O", 0.3016, 0.7034, 0.6955], ["O", 0.5575, 0.8842, 0.544], ["Si", 0.3513, 0.9034, 0.3954], ["Tb", 0.5383, 0.8106, 0.4612], ["Si", 0.7844, 0.4659, 0.2618], ["Si", 0.3309, 0.1506, 0.6153], ["O", 0.6288, 0.7081, 0.5771], ["O", 0.2793, 0.2375, 0.3555], ["O", 0.345, 0.0467, 0.3842], ["O", 0.9495, 0.1937, 0.446], ["O", 0.6872, 0.0276, 0.4118], ["O", 0.7771, 0.4574, 0.8582], ["Si", 0.3502, 0.6206, 0.7338], ["O", 0.4633, 0.8972, 0.3581], ["O", 0.4856, 0.3342, 0.7264], ["O", 0.2348, 0.0673, 0.6633], ["Si", 0.0587, 0.724, 0.4118], ["O", 0.7268, 0.4867, 0.6525], ["O", 0.9719, 0.8981, 0.3007], ["Tb", 0.6008, 0.1143, 0.5608], ["Si", 0.8932, 0.7386, 0.316], ["Si", 0.8346, 0.2673, 0.3343], ["O", 0.97, 0.874, 0.6044], ["O", 0.4266, 0.0753, 0.6114], ["O", 0.2016, 0.4954, 0.762], ["Si", 0.0635, 0.4356, 0.726], ["Si", 0.3899, 0.2134, 0.3861], ["Tb", 0.0627, 0.1185, 0.326], ["O", 0.6907, 0.1209, 0.3209], ["O", 0.6365, 0.9812, 0.7128], ["O", 0.9371, 0.4251, 0.6169], ["O", 0.987, 0.0144, 0.3968], ["Si", 0.9431, 0.5851, 0.8584], ["O", 0.2586, 0.1694, 0.7692], ["O", 0.4796, 0.5888, 0.3138], ["O", 0.8804, 0.6362, 0.2701], ["O", 0.9073, 0.6396, 0.5601], ["O", 0.1149, 0.7609, 0.6339], ["O", 0.5161, 0.2699, 0.8193], ["O", 0.1415, 0.8382, 0.7327], ["O", 0.133, 0.411, 0.6743], ["Si", 0.6636, 0.8954, 0.67], ["O", 0.7028, 0.3548, 0.5717], ["O", 0.962, 0.5733, 0.4398], ["O", 0.3588, 0.6175, 0.4836], ["O", 0.3993, 0.9122, 0.4524], ["O", 0.0022, 0.1558, 0.5734], ["Tb", 0.7581, 0.4767, 0.3894], ["Si", 0.6039, 0.7023, 0.3473], ["O", 0.0332, 0.1213, 0.6893], ["O", 0.0238, 0.5583, 0.7149], ["Tb", 0.6514, 0.5627, 0.7179], ["O", 0.2273, 0.2384, 0.262], ["O", 0.8207, 0.4011, 0.3135], ["Si", 0.4187, 0.2077, 0.7676], ["O", 0.391, 0.2476, 0.4449], ["O", 0.0879, 0.8546, 0.4444], ["Si", 0.6316, 0.9789, 0.3529], ["O", 0.7372, 0.4089, 0.7623], ["O", 0.8446, 0.4197, 0.2149], ["O", 0.0927, 0.0975, 0.4908], ["O", 0.8174, 0.9334, 0.4816], ["O", 0.7332, 0.6645, 0.3403], ["O", 0.0319, 0.5212, 0.8853], ["O", 0.4044, 0.3183, 0.6278], ["O", 0.5135, 0.8143, 0.638], ["Tb", 0.5917, 0.4899, 0.5884], ["Si", 0.7978, 0.181, 0.4395], ["Tb", 0.1569, 0.5895, 0.6265], ["O", 0.9676, 0.2536, 0.3238], ["Si", 0.9573, 0.0473, 0.4504], ["O", 0.5026, 0.4209, 0.5205], ["Si", 0.2584, 0.5272, 0.5265], ["H", 0.1964, 0.1911, 0.2306], ["H", 0.0255, 0.9395, 0.2417], ["H", 0.0009, 0.9226, 0.1855], ["H", 0.945, 0.4617, 0.2122], ["H", 0.1132, 0.534, 0.8674], ["H", 0.96, 0.7182, 0.9226], ["H", 0.5666, 0.5569, 0.8239], ["H", 0.5208, 0.819, 0.7657]]}, "structure_after_r2scan": {"lattice_angstrom": [[10.97, 0.0, 0.0], [-5.485, 9.5, 0.0], [0.0, 0.0, 27.072]], "sites_fractional": [["W", 0.1793, 0.647, 0.0547], ["S", 0.8453, 0.3141, 0.9962], ["S", 0.8459, 0.3124, 0.1118], ["W", 0.3457, 0.9802, 0.0545], ["S", 0.0124, 0.6472, 0.9974], ["S", 0.0125, 0.6466, 0.113], ["W", 0.1792, 0.1467, 0.0545], ["S", 0.8459, 0.8128, 0.9971], ["S", 0.8458, 0.8143, 0.1125], ["W", 0.3458, 0.4801, 0.0547], ["S", 0.0128, 0.1468, 0.9962], ["S", 0.0125, 0.1484, 0.1118], ["W", 0.5126, 0.8135, 0.0546], ["S", 0.1801, 0.4812, 0.9965], ["S", 0.1783, 0.4796, 0.1124], ["W", 0.5126, 0.3136, 0.0548], ["S", 0.1788, 0.9797, 0.9966], ["S", 0.1802, 0.9808, 0.1128], ["W", 0.6788, 0.6462, 0.055], ["S", 0.3461, 0.3137, 0.9967], ["S", 0.3456, 0.3132, 0.1128], ["W", 0.8458, 0.9808, 0.0543], ["S", 0.5127, 0.6465, 0.9968], ["S", 0.5121, 0.6467, 0.1128], ["W", 0.679, 0.1467, 0.0542], ["S", 0.3457, 0.8134, 0.9966], ["S", 0.3461, 0.8138, 0.1126], ["W", 0.8456, 0.48, 0.0548], ["S", 0.5122, 0.1472, 0.9965], ["S", 0.5128, 0.1467, 0.1125], ["W", 0.0133, 0.8141, 0.0551], ["S", 0.6791, 0.4803, 0.9968], ["S", 0.6792, 0.4797, 0.1131], ["W", 0.0124, 0.3139, 0.0538], ["S", 0.6788, 0.9799, 0.9963], ["S", 0.6793, 0.9805, 0.1124], ["O", 0.7189, 0.2433, 0.654], ["Tb", 0.6954, 0.2198, 0.7337], ["O", 0.6876, 0.8706, 0.3333], ["Tb", 0.441, 0.3874, 0.2952], ["O", 0.0245, 0.0168, 0.2136], ["Si", 0.0189, 0.6956, 0.7472], ["O", 0.9659, 0.7547, 0.8849], ["O", 0.6797, 0.3893, 0.4623], ["O", 0.7671, 0.21, 0.4967], ["O", 0.5913, 0.6937, 0.4078], ["Si", 0.0134, 0.7696, 0.5831], ["O", 0.6244, 0.4071, 0.2572], ["O", 0.4862, 0.1565, 0.5151], ["O", 0.0139, 0.6591, 0.8054], ["O", 0.8186, 0.2917, 0.3972], ["O", 0.6408, 0.5733, 0.8008], ["Tb", 0.3543, 0.9425, 0.6945], ["Tb", 0.2728, 0.299, 0.7006], ["Tb", 0.2541, 0.99, 0.4949], ["O", 0.2384, 0.1317, 0.5667], ["O", 0.1055, 0.5162, 0.5383], ["O", 0.7215, 0.8157, 0.6836], ["O", 0.2322, 0.365, 0.5338], ["Si", 0.1449, 0.1973, 0.5412], ["O", 0.8882, 0.7144, 0.7293], ["O", 0.3455, 0.6186, 0.5767], ["Si", 0.505, 0.7548, 0.5797], ["Tb", 0.0111, 0.9175, 0.6825], ["Si", 0.521, 0.2985, 0.4843], ["Tb", 0.9421, 0.2238, 0.6445], ["Tb", 0.8901, 0.4699, 0.5139], ["Si", 0.7776, 0.3959, 0.6269], ["O", 0.5446, 0.3255, 0.3614], ["O", 0.147, 0.8245, 0.5472], ["Tb", 0.8229, 0.9271, 0.5587], ["O", 0.2093, 0.7498, 0.3857], ["Si", 0.6718, 0.4409, 0.8143], ["O", 0.4282, 0.5476, 0.7051], ["O", 0.4561, 0.7256, 0.7769], ["O", 0.9266, 0.2954, 0.7316], ["O", 0.7504, 0.0195, 0.6213], ["O", 0.4604, 0.1031, 0.7532], ["O", 0.9623, 0.6871, 0.3617], ["O", 0.3062, 0.7138, 0.696], ["O", 0.5585, 0.8815, 0.5389], ["Si", 0.3522, 0.8975, 0.3956], ["Tb", 0.5246, 0.8007, 0.457], ["Si", 0.7857, 0.4563, 0.2619], ["Si", 0.3373, 0.1528, 0.6165], ["O", 0.6236, 0.7088, 0.5768], ["O", 0.2831, 0.2245, 0.3529], ["O", 0.3651, 0.0402, 0.373], ["O", 0.9611, 0.1977, 0.4474], ["O", 0.6971, 0.0278, 0.4157], ["O", 0.7782, 0.4909, 0.8606], ["Si", 0.3543, 0.6261, 0.732], ["O", 0.473, 0.8726, 0.3693], ["O", 0.4973, 0.3455, 0.7257], ["O", 0.2471, 0.0753, 0.6662], ["Si", 0.0627, 0.7241, 0.4111], ["O", 0.7282, 0.4981, 0.6511], ["O", 0.9768, 0.8903, 0.2988], ["Tb", 0.6101, 0.113, 0.5657], ["Si", 0.899, 0.7314, 0.3143], ["Si", 0.8296, 0.2585, 0.3364], ["O", 0.9637, 0.8823, 0.5996], ["O", 0.4275, 0.0714, 0.6127], ["O", 0.2078, 0.4983, 0.7597], ["Si", 0.0679, 0.4447, 0.7249], ["Si", 0.3953, 0.2007, 0.3825], ["Tb", 0.0657, 0.115, 0.3213], ["O", 0.681, 0.1119, 0.3259], ["O", 0.6101, 0.9879, 0.708], ["O", 0.9383, 0.4384, 0.6156], ["O", 0.9997, 0.0226, 0.3949], ["Si", 0.9465, 0.6118, 0.8599], ["O", 0.267, 0.1928, 0.7698], ["O", 0.4851, 0.5932, 0.3164], ["O", 0.8861, 0.6262, 0.2697], ["O", 0.8748, 0.6336, 0.5589], ["O", 0.0737, 0.75, 0.6365], ["O", 0.5204, 0.2982, 0.8217], ["O", 0.1512, 0.8485, 0.7323], ["O", 0.1347, 0.426, 0.6716], ["Si", 0.6527, 0.9089, 0.6664], ["O", 0.7004, 0.3527, 0.5722], ["O", 0.9629, 0.5785, 0.4413], ["O", 0.3472, 0.6084, 0.4812], ["O", 0.3902, 0.912, 0.4537], ["O", 0.0023, 0.1569, 0.5713], ["Tb", 0.7602, 0.4753, 0.3894], ["Si", 0.6146, 0.7005, 0.3494], ["O", 0.0422, 0.1315, 0.6833], ["O", 0.0279, 0.5681, 0.7171], ["Tb", 0.6573, 0.5809, 0.7148], ["O", 0.2314, 0.2598, 0.2618], ["O", 0.816, 0.3917, 0.3151], ["Si", 0.4265, 0.2285, 0.7701], ["O", 0.3937, 0.219, 0.4424], ["O", 0.1002, 0.8621, 0.4411], ["Si", 0.6395, 0.9732, 0.3578], ["O", 0.7466, 0.4269, 0.7657], ["O", 0.8448, 0.4022, 0.2172], ["O", 0.1066, 0.1018, 0.4901], ["O", 0.8333, 0.9357, 0.4797], ["O", 0.7384, 0.6578, 0.3385], ["O", 0.0193, 0.5349, 0.8889], ["O", 0.4117, 0.3213, 0.6264], ["O", 0.505, 0.8231, 0.6329], ["Tb", 0.5949, 0.4931, 0.5826], ["Si", 0.808, 0.1823, 0.4423], ["Tb", 0.1577, 0.608, 0.6255], ["O", 0.9584, 0.2403, 0.3232], ["Si", 0.9716, 0.0521, 0.4492], ["O", 0.496, 0.4054, 0.5164], ["Si", 0.2516, 0.5216, 0.5259], ["H", 0.1933, 0.2282, 0.2292], ["H", 0.0048, 0.9457, 0.2394], ["H", 0.9555, 0.9655, 0.1884], ["H", 0.9434, 0.4314, 0.2168], ["H", 0.1187, 0.5722, 0.8853], ["H", 0.9145, 0.7481, 0.9146], ["H", 0.5753, 0.5906, 0.8189], ["H", 0.5196, 0.8222, 0.7676]]}, "definitions": "The barrier for holes is the channel's valence edge less the insulator's, and that for electrons is the insulator's conduction edge less the channel's. By our own rule, the glass's valence edge passes over one filled level for every 20 anions, which in oxides usually puts it 0.2 to 0.7 eV under the highest, and with nitrogen can put it further. Its conduction edge passes over up to as many empty levels that are spread over fewer than ten atoms.", "run_times": ["r²SCAN and HSE06 on the channel in our DFT code, 2 runs (3 to 12 atoms): 22 to 28 s each on 16 vCPUs (AMD EPYC, Intel Xeon).", "melt, quench and vibrations of the glass with PET-MAD, 6 runs (112 atoms): 1,760 to 2,272 s each on 4 vCPUs (AMD EPYC, Intel Xeon).", "r²SCAN relaxation of the glass in our DFT code, 6 runs (112 atoms): 105 to 449 s each on 16 vCPUs (AMD EPYC, Intel Xeon).", "levels of the glass in our DFT code, once with HSE06 and twice with dielectric-dependent PBE0, 6 runs (112 atoms): 232 to 529 s each on 16 vCPUs (AMD EPYC, Intel Xeon).", "melt and quench of the film with PET-MAD, 16 runs (124 atoms): 1,040 to 4,933 s each on 4 vCPUs (AMD EPYC, Intel Xeon).", "relaxation of the sheet on the film with PET-MAD and D3, 16 runs (160 atoms): 317 to 821 s each on 4 vCPUs (AMD EPYC, Intel Xeon).", "r²SCAN+rVV10 relaxation of the stack in our DFT code, 16 runs (160 atoms): 62 to 259 s each on 16 vCPUs (AMD EPYC, Intel Xeon)."]}